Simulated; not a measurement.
{"formula": "C10H11MnO3", "space_group": "P2_1/m", "property": "Bader charges", "method": {"name": "r²SCAN+rVV10, with Bader's analysis of the density", "program": "our DFT code", "known_error": "In our tests on over 100 crystals, our DFT code's and VASP's mean charges of an element differed by 0.01 e in the median, and by about 0.3 e at most, in perchlorates, where our DFT code's match a calculation with all the electrons."}, "notes": ["Sites are numbered by element in the order of the structure's list, and are given only where an element's atoms differ by 0.05 e or more.", "A Bader charge is not an oxidation state: in a salt it's usually smaller, and in an alloy it also counts how the atoms share the space.", "Our own script averages the atoms' charges, and gives any maximum of the density on a bond between two like atoms of a non-metal or metalloid to those atoms.", "The remaining notes are on the crystal's structure and ground state.", "In a crystal of molecules, the gap in r²SCAN+rVV10 was typically 35 to 45% narrower than by G₀W₀ in our tests."], "structure": {"cell": {"a": 5.743, "b": 13.034, "c": 6.319, "beta": 96.41}, "sites": [["Mn", "2e", 0.0949, 0.25, 0.0395], ["H", "2e", 0.3573, 0.25, 0.4664], ["H", "4f", 0.166, 0.5656, 0.8782], ["H", "4f", 0.2052, 0.001, 0.2414], ["H", "4f", 0.2027, 0.0268, 0.5144], ["H", "4f", 0.2834, 0.6835, 0.7818], ["H", "4f", 0.4269, 0.0787, 0.3782], ["C", "2e", 0.1835, 0.25, 0.3796], ["C", "2e", 0.8773, 0.25, 0.8162], ["C", "4f", 0.0877, 0.1526, 0.3153], ["C", "4f", 0.1293, 0.6408, 0.8093], ["C", "4f", 0.2408, 0.06, 0.3632], ["C", "4f", 0.2781, 0.1564, 0.9373], ["O", "2e", 0.7327, 0.25, 0.6742], ["O", "4f", 0.4002, 0.0979, 0.868]], "relaxed_in": "r²SCAN+rVV10", "starting_structure": "a measured one from the Crystallography Open Database"}, "values": {"mean_charges_e": {"Mn": 1.04, "H": 0.05, "C": 0.21, "O": -1.22}, "charges_of_unlike_sites_e": {"H1": 0.09, "H2": 0.05, "H3": 0.04, "H4": 0.04, "H5": 0.06, "H6": 0.03, "C1": -0.16, "C2": 0.95, "C3": -0.09, "C4": -0.18, "C5": -0.01, "C6": 0.92}, "mean_basin_volumes_Å3": {"Mn": 8.7, "H": 6.3, "C": 10.0, "O": 18.9}}, "ground_state": {"method": "r²SCAN+rVV10", "program": "our DFT code", "energy_above_hull_meV_per_atom": 246, "magnetic_order": "none"}, "notes_on_the_results": {"notes": ["The remaining notes are on the crystal's structure and ground state.", "Its volume ends 7% smaller than in the measured structure from which it began. The calculation leaves out thermal and zero-point expansion."]}, "run_times": {"this_property": ["Our DFT code, r²SCAN+rVV10 single point with Bader charges (50 atoms, 80 k-points): 30 s on 16 vCPUs (AMD EPYC)."]}}